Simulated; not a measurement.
{"formula": "Sc4MgIn5", "space_group": "P4/mmm", "property": "magnetic ground state among collinear orders", "method": {"name": "r²SCAN", "program": "dft", "known_error": "On metals with no moment on V to Ni or in an f shell in our tests, it told rightly whether a magnet has a net moment or is an antiferromagnet in 4 of 7, gave moments to 7 of 18 that have no magnetic order, and made weak magnets' moments several times too large. Its competing phases and elements may have used any of our builds. Put on one zero, their energies agreed within 0.13 meV per atom in nine of ten, but about one magnetic run in fifty ended in another state."}, "notes": ["The moments are spins alone, and a site's is that within a sphere whose radius is about 0.4 of its atom's shortest bond.", "A label such as Sc1 counts that element's sites, in the structure's order.", "r²SCAN can give a metal moments that are too large, or that the real one lacks, and can choose the wrong order."], "caution": "Some of these results are doubtful; see the notes after them.", "structure": {"cell": {"a": 3.199, "c": 21.822}, "sites": [["Sc", "2g", 0, 0, 0.2008], ["Sc", "2g", 0, 0, 0.4004], ["Mg", "1a", 0, 0, 0], ["In", "1d", 0.5, 0.5, 0.5], ["In", "2h", 0.5, 0.5, 0.1003], ["In", "2h", 0.5, 0.5, 0.3004]], "relaxed_in": "r²SCAN", "starting_structure": "a calculated one from the Alexandria database"}, "values": {"magnetic_order": "antiferromagnetic", "kind_of_order_is_decided_in_this_method": false, "net_moment_μB_per_formula_unit": 0.0, "site_moments_μB": {"Sc1": [0.42, -0.42], "Sc2": [0.39, -0.39]}, "list_of_orders": [{"order": "the ground state's order (spins opposed in all of the Sc2–Sc2 pairs at 4.36 Å, all of the Sc1–Sc2 pairs at 4.37 Å and all of the Sc1–Sc1 pairs at 8.79 Å)", "energy_meV_per_magnetic_atom": -3.0}, {"order": "spins opposed in all of the Sc2–Sc2 pairs at 4.36 Å, all of the Sc1–Sc2 pairs at 4.37 Å and none of the Sc1–Sc1 pairs at 8.79 Å", "energy_meV_per_magnetic_atom": -1.5}, {"order": "spins opposed in none of the Sc2–Sc2 pairs at 4.36 Å, none of the Sc1–Sc2 pairs at 4.37 Å and all of the Sc1–Sc1 pairs at 8.79 Å", "energy_meV_per_magnetic_atom": -0.7}, {"order": "parallel spins", "energy_meV_per_magnetic_atom": 0}]}, "ground_state": {"method": "r²SCAN", "program": "dft", "energy_above_hull_meV_per_atom": 51}, "notes_on_the_results": {"notes": ["By their coarse meshes of k-points, the list's energies can be several meV off.", "The magnetic order is undecided, since the lowest states are too close to rank with confidence. One of them has a net moment of 1.2 μB per formula unit, and the values are for another. Spins are parallel out to 3.20 Å, and opposed in all of the Sc2–Sc2 pairs at 4.35 Å and in all of the Sc1–Sc2 pairs at 4.36 Å. The spins form alternating (001) layers, 4.3 to 8.8 Å apart.", "This is the lowest state found from 34 collinear starts. The list's distances and energies, per Sc, are from rougher runs with fewer k-points, on the structure relaxed from parallel spins. With the two compared states relaxed and with the full k-points, this state lies 0.7 meV per Sc below parallel spins. The list leaves out further states, from −0.7 up."]}}